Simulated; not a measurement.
{"formula": "Na3In2(PO4)3", "space_group": "C2/c", "property": "electric field gradients and quadrupole couplings", "method": {"name": "r²SCAN", "program": "dft", "known_error": "In our tests on 74 crystals, 83 quadrupole couplings of various elements lay typically 10% from the measured ones, and within 25% four times in five, though small ones can be far off."}, "notes": ["The gradients are for atoms at rest. Vzz is the tensor's principal value of largest size. A coupling is the size of eQVzz/h, for the isotope's tabulated quadrupole moment Q (Stone, IAEA, INDC(NDS)-0833, 2021). A site's number counts its element's sites in the structure's order.", "Spin–orbit coupling is left out, which can move the gradients at and beside In. In our tests it moved some heavy elements' by next to nothing, and Bi's in Bi₂Se₃ by over half.", "The remaining notes are on the crystal's structure and ground state.", "The gap in r²SCAN is typically 20 to 30% too narrow, by our tests."], "caution": "Some of these results are doubtful; see the notes after them.", "structure": {"cell": {"a": 12.454, "b": 12.787, "c": 6.605, "beta": 114.15}, "sites": [["Na", "4a", 0, 0, 0], ["Na", "4e", 0, 0.2241, 0.25], ["Na", "4e", 0, 0.5171, 0.25], ["In", "8f", 0.2276, 0.3439, 0.1561], ["P", "4e", 0, 0.7738, 0.25], ["P", "8f", 0.2388, 0.3982, 0.634], ["O", "8f", 0.051, 0.2971, 0.9561], ["O", "8f", 0.0889, 0.1518, 0.7162], ["O", "8f", 0.1365, 0.0764, 0.3316], ["O", "8f", 0.1648, 0.4983, 0.6224], ["O", "8f", 0.1708, 0.3368, 0.4171], ["O", "8f", 0.2377, 0.3291, 0.8288]], "relaxed_in": "r²SCAN", "starting_structure": "a calculated one from the Materials Project"}, "values": {"sites": {"Na1": {"Vzz_1e21_V_per_m2": 1.34, "asymmetry": 0.72, "isotope": "23Na", "quadrupole_coupling_size_MHz": 3.38, "highest_NQR_line_MHz": 1.83}, "Na2": {"Vzz_1e21_V_per_m2": 0.48, "asymmetry": 0.22, "isotope": "23Na", "quadrupole_coupling_size_MHz": 1.22, "highest_NQR_line_MHz": 0.614}, "Na3": {"Vzz_1e21_V_per_m2": 0.84, "asymmetry": 0.8, "isotope": "23Na", "quadrupole_coupling_size_MHz": 2.11, "highest_NQR_line_MHz": 1.17}, "In": {"Vzz_1e21_V_per_m2": -7.03, "asymmetry": 0.25, "Vzz_axis": "at 22° to its shortest bond (to O)", "isotope": "115In", "quadrupole_coupling_size_MHz": 131, "highest_NQR_line_MHz": 21.8}, "P1": {"Vzz_1e21_V_per_m2": 0.55, "asymmetry": 0.28}, "P2": {"Vzz_1e21_V_per_m2": -2.68, "asymmetry": 0.45}, "O1": {"Vzz_1e21_V_per_m2": 9.52, "asymmetry": 0.34, "isotope": "17O", "quadrupole_coupling_size_MHz": 5.9, "highest_NQR_line_MHz": 1.73}, "O2": {"Vzz_1e21_V_per_m2": 10.3, "asymmetry": 0.46, "isotope": "17O", "quadrupole_coupling_size_MHz": 6.39, "highest_NQR_line_MHz": 1.85}, "O3": {"Vzz_1e21_V_per_m2": 8.0, "asymmetry": 0.05, "isotope": "17O", "quadrupole_coupling_size_MHz": 4.95, "highest_NQR_line_MHz": 1.49}, "O4": {"Vzz_1e21_V_per_m2": 8.9, "asymmetry": 0.58, "isotope": "17O", "quadrupole_coupling_size_MHz": 5.51, "highest_NQR_line_MHz": 1.56}, "O5": {"Vzz_1e21_V_per_m2": 9.12, "asymmetry": 0.65, "isotope": "17O", "quadrupole_coupling_size_MHz": 5.64, "highest_NQR_line_MHz": 1.58}, "O6": {"Vzz_1e21_V_per_m2": 9.87, "asymmetry": 0.82, "isotope": "17O", "quadrupole_coupling_size_MHz": 6.11, "highest_NQR_line_MHz": 1.66}}}, "ground_state": {"method": "r²SCAN", "program": "dft", "energy_above_hull_meV_per_atom": 0, "magnetic_order": "none"}, "notes_on_the_results": {"notes": ["By Löwdin's projections, In's p orbital along the axis of Vzz holds 0.40 electrons, and the two across it 0.37 each on average. These counts move charge from anions to cations, so they compare only between sites with like neighbours, and to about 0.03 electron. In our tests an imbalance of under 0.2 electron followed the gradient poorly.", "Where the asymmetry is near 1, Vzz's sign and axis say little.", "The remaining notes are on the crystal's structure and ground state.", "Learned potentials relaxed some other structures of this formula and put them higher, and DFT didn't calculate them, so one may still be lower."]}, "run_times": {"this_property": ["r²SCAN single point with electric field gradients (40 atoms, 90 k-points): 17 s on 16 vCPUs (AMD EPYC).", "r²SCAN single point (40 atoms, 90 k-points): 25 s on 16 vCPUs (AMD EPYC).", "Together these used 11 vCPU-minutes."]}}